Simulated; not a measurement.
{"title": "Selective deposition: binding and first reactions of SiMe₃(NMe₂) [(dimethylamino)trimethylsilane] on bare amorphous HfO₂", "notation": "A star marks what is bound to the surface. Me is methyl and NMe₂ is dimethylamido.", "series": [{"series": "Selective deposition: SiMe₃(NMe₂) [(dimethylamino)trimethylsilane] on each surface", "what_changes": "the surface"}, {"series": "Selective deposition: each inhibitor on bare amorphous HfO₂", "what_changes": "the inhibitor"}], "method": {"slab": "The slab was cut from a glass that the learned potential PET-MAD-S 1.6 quenched from the melt, and that r²SCAN+rVV10 relaxed to zero stress. Its lower part is held, and carries three split water molecules. That potential placed the water, and annealed the slab, and r²SCAN+rVV10 then chose among several forms. For this record DFT relaxed all but the 49 held atoms of the slab's 93 (Hf₂₈H₆O₅₉), in a periodic cell of 11.05 by 10.82 Å at 92° (1.19 nm²) that is 32.5 Å high.", "dft": "Plane-wave PAW DFT, with a cutoff of 540 eV (around which the plane waves fade out), the Γ point alone, Gaussian smearing of 0.01 eV and a dipole correction. Each gas is one molecule in a box, at the same cutoff. Structures were converged on r²SCAN+rVV10's own forces, to 0.03 eV/Å unless a doubt says otherwise, by our optimiser, in which a learned potential only chooses the next point. Each energy is then a single point with a search for lower electronic states, magnetic ones included. The values in HSE06-D3(BJ), optB88-vdW, rev-vdW-DF2 and ωB97M-V are such single points on r²SCAN+rVV10's structures, and not those methods' own minima or saddles.", "search_for_poses": "Poses of the whole molecule were proposed by the learned potential PET-MAD-S 1.6.0 and another learned potential, from 240 starts and by brief heating. DFT relaxed 6 of the lowest. The bound state is the lowest that stayed whole, of those and of the reactions' own starts, and a lower one may exist.", "search_for_reactions": "The sorts of reaction were chosen by rule, from the molecule's groups and the face's sites. Each was searched with the potential PET-MAD (PET-MAD-S 1.6, learned from r²SCAN without spin), with D3(BJ) added, from many docked starts at a few sites of each kind and from the lowest poses, by climbing from half-made bonds and by driving them. A second search with a learned potential proposed further paths. DFT followed the likeliest paths of the likeliest sorts, going by their tops and by how firmly their products are held. A product is its own path's, and a lower one may lie at another site. A saddle has a negative curvature in DFT, and was followed down on both sides. No barrier was searched for between the gas, the bound state and a path's own start. A lower path, or another reaction altogether, may exist.", "warnings": "The optimiser's points go through the program's interface for dynamics, which can warn of a trajectory's energy whenever the search jumps to an unrelated structure. A real change of electronic state at a given structure shows against its single point, and is then listed as a doubt.", "states": "All of these are r²SCAN+rVV10's, unless a key names another method. An atom's number is its place in the cell, and a bonded neighbour is any atom within about 1.3 times the sum of the covalent radii, which at a saddle can be a mere contact. Energies count from the surface before the step, with any arriving gas far away. An imaginary wavenumber is from DFT's curvature along a direction that the optimiser's model gave, so its size is a lower limit. A slab's gap and edges are those of the whole thin slab at its k-points, surface states and underside included, so they aren't the material's own. Where a molecule has no bound empty level, its LUMO is a state of its box. The dipole is the whole cell's, and is positive where its positive end is on top. Lists of vibrations hold the other atoms still, and so can give a smaller imaginary one. Positions are those of the molecule and the atoms that hold it, with the vacuum along +z."}, "known_errors": ["This method's transition states missed our check against measurements: r²SCAN+rVV10 put 18 of 19, mostly of small molecules on silicon and metals, lower against the gas than experiments do, and was off by 0.38 eV on average (76% of their mean size, or 3.7 decades in a rate at 250 °C), and rev-vdW-DF2 by 0.30 eV (59%). A second check judged r²SCAN+rVV10's mean errors by pass marks that we fixed beforehand. Its measurements are mostly of small molecules, and its desorptions mostly of weakly bound ones, near 200 K. The 55 free-energy barriers to desorption from metals were 22% off, mostly too high, which passes, but is no better than guessing one value for all (rev-vdW-DF2 was 30% off, mostly too low, and misses). Without Au and Ag r²SCAN+rVV10's error is 32%, which would miss. The 31 on bare oxides and graphite were 18% off, which passes (rev-vdW-DF2 was 29% off, and misses). The 20 prefactors of desorption were 1.5 decades off, mostly too high, which only just passes, but is no better than guessing one value for all. The 16 free-energy barriers to a first reaction on metals were 26% off, mostly too low, which misses (rev-vdW-DF2 was 26% off, mostly too low, and misses). The 14 free-energy barriers to a layer's decomposition on metals were 51% off, mostly too high, which misses, and is no better than guessing one value for all (rev-vdW-DF2 was 50% off, and misses). The worst was four times too high, in a perfect layer that left its fragments no free site, and 3 more layers gave no value. The 10 chances that a precursor reacts at a collision were 4.2 decades off, too high in 8, which misses, and is no better than guessing one value for all (rev-vdW-DF2 was 4.0 decades off, too high in 8, and misses). About half of those references are our estimates from the dose that saturates a face, whereas the calculation is for its best site. The 12 chances that H₂ or CH₄ reacts at a collision with a metal were 1.6 decades off, too high in 12, which passes (rev-vdW-DF2 was 1.0 decades off, too high in 10, and passes). The 43 full layers' densities were 27% off, which misses. On metals the outcome was right for 42 of 43 molecules that react on heating, and 18 of 27 that leave whole, which misses. Another 5 of its slowest cases hadn't ended. No rate was checked for a precursor of Mo, Ru or Hf, on a native oxide, or for any precursor on a layer.", "In r²SCAN+rVV10, 39 bound states moved by 0.02 eV on average (1% of the binding), and by 0.2 eV at most. The tops of 34 fastest reactions moved by 0.11 eV (11% of the barrier): four were lower by 0.1 to 0.5 eV, and three were higher, the worst by 0.8 and 1.2 eV. Once a slower reaction's top fell by 0.5 eV, which made it the fastest. Both searches share their potentials and their rules for sites, so they can miss the same path.", "Outside the rates, energies are electronic ones, extrapolated to no smearing, with no zero-point, thermal or entropy terms and no spin–orbit coupling. They hold for this slab and coverage, and the slab's size wasn't varied for this case.", "The face is one ideal slab, without steps, defects or impurities other than any that its description names, and it carries one such molecule in each cell.", "These are calculated steps on ideal slabs, and no forecast of whether or where a film grows, even where the methods agree. A rule that we built on such steps called 22 of 50 published cases of selective deposition rightly (44%), where always saying “no selectivity” gets 25."], "doubts": ["This is one patch of 1.2 nm² of one glass, whose sites differ from each other and from other patches'."], "binding": {"value": {"quantity": "adsorption energy, which is negative where it binds. With its sign turned it's the barrier to desorption, if none lies in the way of adsorption", "eV": {"r²SCAN+rVV10": -1.8, "HSE06-D3(BJ)": -1.94, "optB88-vdW": -1.76, "rev-vdW-DF2": -1.54, "ωB97M-V": -1.91}, "agreement": "The slab's 5 methods with dispersion agree on the sign, and span 0.40 eV, or 22% of r²SCAN+rVV10's value."}, "relaxed_poses_above_the_lowest_in_r²SCAN+rVV10_eV": "0.00, 0.06, 0.10, 0.62, 0.72, 0.74. These are the relaxations' own energies, before any search for a lower magnetic state.", "held_by": "1 bond between its N and the face's Hf", "shortest_distances_Å": {"its N to the face's Hf": 2.37}, "its_most_stretched_bond": "Si–N, by 6%", "states": {"the surface alone": {"bonded_neighbours_Å": {"Hf84": "O68 2.01, O83 2.01, O54 2.02, O81 2.06, O78 2.22"}, "bader_charges_e": {"Hf84": 2.67}, "gap_eV": {"r²SCAN+rVV10": 4.29, "HSE06-D3(BJ)": 5.35}, "band_edges_from_the_vacuum_eV": {"r²SCAN+rVV10": {"highest_filled": -7.09, "lowest_empty": -2.8}, "HSE06-D3(BJ)": {"highest_filled": -7.79, "lowest_empty": -2.43}}, "dipole_e_Å": -0.37}, "the free molecule": {"bonded_neighbours_Å": {"Si94": "N108 1.73, C95 1.87, C99 1.87, C103 1.88", "C107": "H110 1.09, H111 1.10, H112 1.10, N108 1.45", "N108": "C107 1.45, C109 1.45, Si94 1.73"}, "bader_charges_e": {"Si94": 3.02, "C107": 0.4, "N108": -1.51}, "homo_lumo_gap_eV": {"r²SCAN+rVV10": 4.76, "HSE06-D3(BJ)": 5.12}}, "the bound molecule": {"bonded_neighbours_Å": {"Hf84": "O68 2.05, O81 2.06, O83 2.08, O54 2.13, O78 2.21, N108 2.37", "Si94": "N108 1.84, C99 1.86, C103 1.86, C95 1.88", "C107": "H110 1.09, H112 1.10, H111 1.10, N108 1.49", "N108": "C109 1.49, C107 1.49, Si94 1.84, Hf84 2.37"}, "bader_charges_e": {"Hf84": 2.69, "Si94": 2.97, "C107": 0.24, "N108": -1.46, "sum over the atoms from the gas": 0.08}, "gap_eV": {"r²SCAN+rVV10": 4.37, "HSE06-D3(BJ)": 5.46}, "dipole_e_Å": 0.17}}, "vibrations": {"method": "r²SCAN+rVV10, harmonic, with imaginary wavenumbers written as negative", "moving_atoms": "C5H15NOSi", "zero_point_energy_less_the_reactants_eV": 0.09, "wavenumbers_per_cm": [3156, 3122, 3120, 3118, 3113, 3096, 3094, 3092, 3081, 3046, 3033, 3021, 3019, 3013, 2978, 1516, 1507, 1493, 1483, 1467, 1462, 1458, 1451, 1449, 1446, 1436, 1421, 1295, 1280, 1274, 1238, 1179, 1112, 1100, 1023, 891, 865, 860, 855, 789, 767, 704, 693, 682, 660, 583, 571, 525, 460, 366, 338, 316, 282, 269, 260, 234, 231, 212, 200, 193, 171, 160, 143, 129, 119, 87, 61, 56, 52]}, "positions_Å": "O54 0.49 6.82 13.96; O68 3.04 8.13 14.30; O78 0.88 4.94 15.85; O81 3.39 5.29 15.41; O83 0.98 8.57 15.88; Hf84 1.99 6.81 15.46; Si94 1.11 7.68 18.93; C95 1.77 7.48 20.68; H96 2.77 7.90 20.81; H97 1.11 8.03 21.34; H98 1.79 6.44 21.03; C99 0.86 9.50 18.67; H100 1.74 10.01 18.30; H101 0.57 9.93 19.63; H102 0.06 9.70 17.95; C103 -0.48 6.72 18.79; H104 -0.85 6.68 17.77; H105 -1.24 7.22 19.40; H106 -0.39 5.70 19.16; C107 3.62 7.65 17.80; N108 2.33 6.88 17.81; C109 2.60 5.53 18.37; H110 3.45 8.67 17.45; H111 4.34 7.14 17.15; H112 4.06 7.68 18.80; H113 1.68 4.96 18.41; H114 3.03 5.61 19.38; H115 3.31 4.99 17.75"}, "reactions": [{"sort": "scission of its Si–NMe₂ bond", "equation": "SiMe₃(NMe₂) → SiMe₃* + NMe₂*", "reacting_bonds": {"where_the_path's_search_began": "with the molecule's Si brought to an O atom bonded to two Hf, and its N to a Hf atom bonded to five O", "bonds_to_form": ["Si94–O82", "N108–Hf84"], "bonds_to_break": ["Si94–N108"]}, "outcome": "One saddle was found on the path. Another proposed path has a saddle 0.20 eV lower in r²SCAN+rVV10, but was passed over, as its product was poorer or its other stages higher or not found. The product has a lower form, which a learned potential found and DFT relaxed, and the way to it wasn't calculated. The reaction energy is that form's.", "values": [{"quantity": "barrier, from the bound molecule to the highest saddle", "eV": {"r²SCAN+rVV10": 0.79, "HSE06-D3(BJ)": 0.8, "optB88-vdW": 0.88, "rev-vdW-DF2": 0.89, "ωB97M-V": 0.74}, "agreement": "The slab's 5 methods with dispersion span 0.15 eV, or 19% of r²SCAN+rVV10's value."}, {"quantity": "energy of the highest saddle, from the reactants apart", "eV": {"r²SCAN+rVV10": -1.01, "HSE06-D3(BJ)": -1.14, "optB88-vdW": -0.89, "rev-vdW-DF2": -0.65, "ωB97M-V": -1.17}, "agreement": "The slab's 5 methods with dispersion agree on the sign, and span 0.52 eV, or 51% of r²SCAN+rVV10's value."}, {"quantity": "reaction energy with all the products on the surface, from the reactants apart", "eV": {"r²SCAN+rVV10": -2.64, "HSE06-D3(BJ)": -2.84, "optB88-vdW": -2.5, "rev-vdW-DF2": -2.24, "ωB97M-V": -2.77}, "agreement": "The slab's 5 methods with dispersion agree on the sign, and span 0.60 eV, or 23% of r²SCAN+rVV10's value."}], "states": [{"state": "the path's start", "is": "a minimum", "energy_eV": -1.03, "lengths_Å": {"Si94–O82": 1.83, "N108–Hf84": 2.26, "Si94–N108": 2.08}, "bonded_neighbours_Å": {"O82": "Si94 1.83, Hf74 2.09, Hf64 2.18", "Hf84": "O81 2.06, O68 2.07, O83 2.13, O78 2.21, O54 2.23, N108 2.26", "Si94": "O82 1.83, C103 1.89, C99 1.91, C95 2.02, N108 2.08", "N108": "C109 1.48, C107 1.48, Si94 2.08, Hf84 2.26"}, "bader_charges_e": {"O82": -1.48, "Hf84": 2.69, "Si94": 2.97, "N108": -1.34, "sum over the atoms from the gas": 0.15}, "gap_eV": {"r²SCAN+rVV10": 3.33, "HSE06-D3(BJ)": 4.26}, "dipole_e_Å": -0.2}, {"state": "the saddle", "is": "a saddle", "energy_eV": -1.01, "lengths_Å": {"Si94–O82": 1.78, "N108–Hf84": 2.21, "Si94–N108": 2.3}, "angles_deg": {"N108–Si94–O82": 135, "Si94–N108–Hf84": 99}, "imaginary_wavenumber_per_cm": 85, "bonded_neighbours_Å": {"O82": "Si94 1.78, Hf74 2.11, Hf64 2.19", "Hf84": "O81 2.06, O68 2.09, O83 2.14, O78 2.20, O54 2.23, N108 2.21", "Si94": "O82 1.78, C103 1.89, C99 1.90, C95 1.98, N108 2.30", "N108": "C109 1.47, C107 1.47, Hf84 2.21, Si94 2.30"}, "bader_charges_e": {"O82": -1.5, "Hf84": 2.68, "Si94": 2.94, "N108": -1.26, "sum over the atoms from the gas": 0.17}, "gap_eV": {"r²SCAN+rVV10": 3.07, "HSE06-D3(BJ)": 3.99}, "dipole_e_Å": -0.23}, {"state": "the path's end", "is": "a minimum", "energy_eV": -2.36, "lengths_Å": {"Si94–O82": 1.69, "N108–Hf84": 2.04, "Si94–N108": 4.15}, "bonded_neighbours_Å": {"O82": "Si94 1.69, Hf74 2.17, Hf64 2.25", "Hf84": "O81 2.04, O68 2.10, O83 2.19, O78 2.23, O54 2.25, N108 2.04", "Si94": "O82 1.69, C95 1.86, C99 1.86, C103 1.87", "N108": "C107 1.45, C109 1.45, Hf84 2.04"}, "bader_charges_e": {"O82": -1.55, "Hf84": 2.65, "Si94": 3.04, "N108": -1.24, "sum over the atoms from the gas": 0.28}, "gap_eV": {"r²SCAN+rVV10": 2.72, "HSE06-D3(BJ)": 3.67}, "dipole_e_Å": -0.11}, {"state": "the settled product", "bonded_neighbours_Å": {"O82": "Si94 1.67, Hf74 2.17, Hf64 2.28", "Hf84": "N108 2.03, O68 2.04, O81 2.11, O78 2.18, O83 2.20, O54 2.33", "Si94": "O82 1.67, C99 1.86, C95 1.86, C103 1.89", "N108": "C109 1.45, C107 1.45, Hf84 2.03"}, "bader_charges_e": {"O82": -1.55, "Hf84": 2.66, "Si94": 3.04, "N108": -1.26}, "gap_eV": {"r²SCAN+rVV10": 2.94, "HSE06-D3(BJ)": 3.91}, "dipole_e_Å": 0.05}], "vibrations_at_its_top": {"method": "r²SCAN+rVV10, harmonic, with imaginary wavenumbers written as negative", "moving_atoms": "C5H15NOSi", "zero_point_energy_less_the_reactants_eV": 0.09, "wavenumbers_per_cm": [3140, 3126, 3116, 3102, 3098, 3088, 3076, 3071, 3031, 3015, 3013, 3004, 3003, 2979, 2956, 1507, 1500, 1492, 1487, 1477, 1464, 1458, 1450, 1449, 1445, 1421, 1413, 1318, 1262, 1252, 1233, 1160, 1122, 1103, 1045, 913, 868, 841, 828, 800, 752, 722, 686, 683, 639, 509, 500, 445, 419, 406, 366, 364, 347, 321, 313, 293, 279, 256, 230, 215, 202, 187, 175, 151, 122, 98, 91, 58, -89]}, "positions_Å": {"the saddle": "O54 0.47 6.84 13.98; Hf64 2.29 10.10 14.75; O68 3.01 8.13 14.23; Hf74 4.67 11.92 16.27; O78 0.92 4.95 15.84; O81 3.41 5.26 15.39; O82 3.17 10.50 16.72; O83 1.02 8.65 15.81; Hf84 2.06 6.80 15.53; Si94 3.11 9.11 17.83; C95 4.47 8.17 16.74; H96 4.30 7.26 16.17; H97 4.96 8.86 16.05; H98 5.22 7.86 17.47; C99 1.49 9.72 18.61; H100 1.70 10.77 18.86; H101 1.26 9.20 19.55; H102 0.62 9.70 17.97; C103 4.27 9.40 19.30; H104 3.88 10.14 20.00; H105 5.26 9.70 18.97; H106 4.39 8.46 19.85; C107 3.07 6.05 18.42; N108 2.18 7.01 17.73; C109 0.85 6.85 18.33; H110 4.09 6.12 18.06; H111 2.72 5.02 18.28; H112 3.07 6.24 19.50; H113 0.14 7.53 17.87; H114 0.88 7.06 19.40; H115 0.49 5.82 18.20", "the settled product": "O54 0.46 6.86 13.93; Hf64 2.27 10.12 14.78; O68 3.11 8.13 14.26; Hf74 4.71 12.12 16.14; O78 1.01 4.98 15.82; O81 3.44 5.15 15.02; O82 2.98 10.97 16.77; O83 1.07 8.65 15.80; Hf84 2.19 6.79 15.50; Si94 2.10 11.37 18.13; C95 3.32 11.55 19.53; H96 4.02 12.37 19.34; H97 2.81 11.78 20.47; H98 3.90 10.64 19.69; C99 0.80 10.10 18.52; H100 1.20 9.09 18.51; H101 -0.01 10.14 17.79; H102 0.39 10.30 19.51; C103 1.27 13.04 17.88; H104 0.41 12.97 17.21; H105 2.02 13.77 17.53; H106 0.90 13.46 18.82; C107 4.03 7.92 17.67; N108 3.02 6.93 17.34; C109 2.71 6.09 18.48; H110 4.30 8.52 16.80; H111 4.94 7.44 18.04; H112 3.67 8.61 18.45; H113 1.93 5.37 18.23; H114 2.36 6.68 19.33; H115 3.59 5.52 18.82"}}], "rates": {"about": "Rates are by transition-state theory, from each named method's energies on r²SCAN+rVV10's structures, with a value for each temperature. The spread is the range of the methods' logarithms. rev-vdW-DF2 and optB88-vdW are close kin, so their agreement shows little. Gases are ideal, with their translation, rigid rotation, symmetry number and spin. Calculated vibrations are r²SCAN+rVV10's harmonic ones, of the whole molecule and of the surface's light atoms that it engages. A small imaginary one counts as real, and any under 50 cm⁻¹ is raised to that. Every site is taken to cover 0.2 nm², to match the calculated one, to ignore its neighbours and to trap each molecule that strikes it while it's empty. Desorption follows from that by detailed balance. “At once” marks a constant over kT/h, about 10¹³ s⁻¹, where this theory fails and no spread is given. A reaction's rate is how fast an unreacted site is converted for good, if that were its only reaction. A product can fall back until its by-product leaves, or until a further step uses it up, which is assumed to take a second. Only the time that a site spends unreacted is counted, so a rate can exceed that step's. The rate includes the wait for a molecule, so it can't exceed the collisions, and methods that all reach that limit may still differ on the barrier. Tunnelling, other conformers and a weakly bound molecule's free gliding are left out, so the spread isn't the whole error. These are single steps on an ideal face, and not rates of growth.", "celsius": [150, 250, 350, 450], "gas_pressure_Pa": 10, "log10_collisions_with_a_site_per_second": [4.4, 4.3, 4.3, 4.3], "the_whole_molecule": {"vibrations": "calculated", "entropy_of_adsorption_J_per_mol_K_at_250_C_and_1_bar": -209, "desorption": {"log10_prefactor_per_second_at_250_C": 19.0, "arrhenius_activation_energy_eV_at_250_C": {"r²SCAN+rVV10": 1.66, "rev-vdW-DF2": 1.4, "optB88-vdW": 1.62, "HSE06-D3(BJ)": 1.8, "ωB97M-V": 1.77}, "log10_rate_constant_per_second": {"r²SCAN+rVV10": [-0.8, 3.0, 5.6, 7.4], "rev-vdW-DF2": [2.3, 5.5, 7.7, 9.2], "optB88-vdW": [-0.3, 3.4, 5.9, 7.7], "HSE06-D3(BJ)": [-2.4, 1.7, 4.5, 6.4], "ωB97M-V": [-2.1, 2.0, 4.7, 6.7], "spread": [4.7, 3.8, 3.2, 2.8]}}, "log10_share_of_sites_taken_if_it_did_not_react": {"r²SCAN+rVV10": [0.0, 0.0, -1.3, -3.1], "rev-vdW-DF2": [0.0, -1.2, -3.4, -5.0], "optB88-vdW": [0.0, 0.0, -1.6, -3.4], "HSE06-D3(BJ)": [0.0, 0.0, -0.4, -2.2], "ωB97M-V": [0.0, 0.0, -0.6, -2.4], "spread": [0.0, 1.2, 3.0, 2.8]}}, "reactions": [{"equation": "SiMe₃(NMe₂) → SiMe₃* + NMe₂*", "vibrations": "calculated", "over_its_transition_state_from_the_bound_molecule": {"log10_prefactor_per_second_at_250_C": 11.1, "arrhenius_activation_energy_eV_at_250_C": {"r²SCAN+rVV10": 0.77, "rev-vdW-DF2": 0.87, "optB88-vdW": 0.86, "HSE06-D3(BJ)": 0.79, "ωB97M-V": 0.72}, "log10_rate_constant_per_second": {"r²SCAN+rVV10": [2.0, 3.7, 4.9, 5.8], "rev-vdW-DF2": [0.8, 2.8, 4.1, 5.1], "optB88-vdW": [0.9, 2.9, 4.2, 5.2], "HSE06-D3(BJ)": [1.8, 3.6, 4.8, 5.7], "ωB97M-V": [2.5, 4.2, 5.3, 6.1], "spread": [1.7, 1.4, 1.2, 1.0]}}, "log10_reverse_rate_constant_per_second": {"r²SCAN+rVV10": [-9.2, -5.5, -2.9, -1.1], "rev-vdW-DF2": [-8.7, -5.0, -2.6, -0.8], "optB88-vdW": [-9.1, -5.3, -2.8, -1.0], "HSE06-D3(BJ)": [-10.1, -6.2, -3.5, -1.6], "ωB97M-V": [-9.0, -5.2, -2.7, -0.9], "spread": [1.4, 1.2, 0.9, 0.8]}, "log10_chance_that_a_colliding_molecule_reacts_before_it_leaves": {"r²SCAN+rVV10": [0.0, -0.1, -0.7, -1.7], "rev-vdW-DF2": [-1.5, -2.8, -3.6, -4.2], "optB88-vdW": [0.0, -0.6, -1.7, -2.5], "HSE06-D3(BJ)": [0.0, 0.0, -0.2, -0.8], "ωB97M-V": [0.0, 0.0, -0.1, -0.7], "spread": [1.5, 2.8, 3.5, 3.5]}, "log10_rate_per_site_per_second": {"r²SCAN+rVV10": [2.0, 3.6, 3.5, 2.6], "rev-vdW-DF2": [0.8, 1.5, 0.7, 0.1], "optB88-vdW": [0.9, 2.8, 2.6, 1.7], "HSE06-D3(BJ)": [1.8, 3.5, 4.0, 3.4], "ωB97M-V": [2.5, 4.0, 4.2, 3.6], "spread": [1.7, 2.5, 3.5, 3.5]}}]}, "run_times": ["placing of the adsorbate's starts, by geometry alone: 4 s on 4 vCPUs (AMD EPYC).", "relaxations with a learned potential, and not DFT, 2 runs (115 atoms): 2 to 54 s each on one shared H100.", "anneals by molecular dynamics, and relaxations with a learned potential, and not DFT, 2 runs (115 atoms): 59 to 63 s each on one shared H100.", "search for poses with the learned potential PET-MAD-S 1.6.0 and D3 (115 atoms): 1,461 s on 16 vCPUs (AMD EPYC).", "r²SCAN+rVV10 relaxation, with the learned potential PET-MAD choosing the steps, 10 runs (93 to 115 atoms): 54 to 121 s each on 16 vCPUs (AMD EPYC, Intel Xeon).", "r²SCAN+rVV10 single point, with a search for lower electronic states, 8 runs (93 to 115 atoms): 97 to 246 s each on 16 vCPUs (AMD EPYC, Intel Xeon).", "r²SCAN+rVV10 relaxation of a molecule in the DFT code, with the learned potential PET-MAD choosing the steps (22 atoms): 37 s on 8 vCPUs (AMD EPYC).", "r²SCAN+rVV10 single point of a molecule in the DFT code, with a search for lower electronic states (22 atoms): 38 s on 8 vCPUs (AMD EPYC).", "search for the step's paths with the learned potential PET-MAD and D3(BJ) (115 atoms): 3,426 s on 16 vCPUs (AMD EPYC).", "first guesses at the step's saddles with the learned potential PET-MAD and D3(BJ) (115 atoms): 296 s on 16 vCPUs (Intel Xeon).", "searches for saddles and their ends with a learned potential, and not DFT, 3 runs (115 atoms): 34 to 269 s each on one shared H100.", "turning groups about their bonds, with no energies: 2 s on 4 vCPUs (AMD EPYC).", "checks of the proposed structures with the learned potential PET-MAD and D3(BJ) (115 atoms): 343 s on 8 vCPUs (AMD EPYC).", "r²SCAN+rVV10 search for saddles and their ends in the DFT code, with the learned potential PET-MAD choosing the steps (115 atoms): 874 s on 32 vCPUs (AMD EPYC).", "rev-vdW-DF2 single point, with a search for lower electronic states, 3 runs (93 to 115 atoms): 53 to 250 s each on 16 vCPUs (AMD EPYC, Intel Xeon).", "optB88-vdW single point, with a search for lower electronic states, 3 runs (93 to 115 atoms): 62 to 171 s each on 16 vCPUs (AMD EPYC, Intel Xeon).", "HSE06-D3(BJ) single point, with a search for lower electronic states, 3 runs (93 to 115 atoms): 398 to 870 s each on 16 vCPUs (AMD EPYC, Intel Xeon).", "ωB97M-V single point, with a search for lower electronic states, 3 runs (93 to 115 atoms): 1,751 to 2,058 s each on 16 vCPUs (AMD EPYC).", "rev-vdW-DF2 single point of a molecule in the DFT code, with a search for lower electronic states (22 atoms): 22 s on 8 vCPUs (AMD EPYC).", "optB88-vdW single point of a molecule in the DFT code, with a search for lower electronic states (22 atoms): 22 s on 8 vCPUs (AMD EPYC).", "HSE06-D3(BJ) single point of a molecule in the DFT code, with a search for lower electronic states (22 atoms): 11 s on one H200.", "ωB97M-V single point of a molecule in the DFT code, with a search for lower electronic states (22 atoms): 17 s on one H200.", "rev-vdW-DF2 single points on 3 structures in the DFT code, with a search for lower electronic states (115 atoms): 208 s on 16 vCPUs (AMD EPYC).", "optB88-vdW single points on 3 structures in the DFT code, with a search for lower electronic states (115 atoms): 188 s on 16 vCPUs (AMD EPYC).", "HSE06-D3(BJ) single points on 3 structures in the DFT code, with a search for lower electronic states (115 atoms): 4,192 s on 16 vCPUs (Intel Xeon).", "ωB97M-V single points on 3 structures in the DFT code, with a search for lower electronic states (115 atoms): 4,834 s on 16 vCPUs (AMD EPYC).", "r²SCAN+rVV10 force constants by finite differences in the DFT code, 7 runs (93 to 115 atoms): 83 to 3,202 s each on 16 vCPUs (AMD EPYC, Intel Xeon).", "r²SCAN+rVV10 force constants by finite differences in the DFT code (22 atoms): 930 s on 8 vCPUs (AMD EPYC)."]}